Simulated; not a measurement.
{"formula": "Ca3PuTe4", "space_group": "P4/mmm", "property": "band gap", "method": {"name": "HSE06, without phonons or spin–orbit coupling", "program": "dft", "known_error": "In our tests HSE06 left no gap in two magnets that are measured to have one of about 1 eV or more."}, "notes": ["The calculation keeps the crystal's symmetry, so it could miss a gap that needs orbitals or charges to order, or atoms to pair.", "The remaining notes are on the crystal's structure and ground state.", "A partly filled 5f shell has several states in r²SCAN, and a calculation can end in one that is up to 0.1 eV per atom above the lowest, with another gap and another ranking of the magnetic orders. In our tests, r²SCAN's volumes for metals with moments on plutonium ran from 6% too small to 10% too large.", "The ground state's moments on plutonium are the spins alone, without the orbital moments that spin–orbit coupling brings. The real moments on plutonium, and their order, may be quite different, and in many such metals they vanish.", "DFT can miss strong correlation in the 5f bands of plutonium, so the real states at the Fermi level may be quite different.", "r²SCAN+rVV10 can give a metal moments that are too large, or that the real one lacks, and can choose the wrong order."], "caution": "Some of these results are doubtful; see the notes after them.", "structure": {"cell": {"a": 4.478, "c": 12.74}, "sites": [["Ca", "1a", 0, 0, 0], ["Ca", "2h", 0.5, 0.5, 0.2492], ["Pu", "1b", 0, 0, 0.5], ["Te", "1c", 0.5, 0.5, 0], ["Te", "1d", 0.5, 0.5, 0.5], ["Te", "2g", 0, 0, 0.2482]], "relaxed_in": "r²SCAN+rVV10", "starting_structure": "a calculated one from the Alexandria database"}, "values": {"band_gap_eV": 0.0}, "ground_state": {"method": "r²SCAN+rVV10", "program": "dft", "energy_above_hull_meV_per_atom": 14, "band_gap_eV": 0.0, "band_gap_with_spin_orbit_eV": 0.0, "magnetic_order": "antiferromagnetic", "kind_of_order_is_decided_in_this_method": false}, "notes_on_the_results": {"notes": ["The valence and conduction bands overlap, by at least 0.27 eV.", "HSE06's state is the lower of two that were found with the d or f orbitals filled differently, by 2 meV per atom.", "The remaining notes are on the crystal's structure and ground state.", "The magnetic order is undecided, since the lowest states are too close to rank with confidence.", "Spin–orbit coupling takes the ground state's density of states at the Fermi level from 0.20 to 0.85 per eV per atom. So large a change may come from a sharp peak, and is then unreliable."]}, "run_times": {"this_property": ["HSE06 single point with band energies, 2 runs (16 atoms, 36 k-points, bands at 8 k-points, spin-polarised): 9.6 to 13 min each on 32 vCPUs (Intel Xeon).", "PBEsol+U single point, 3 runs (16 atoms, 16 k-points, spin-polarised): 12 to 21 s each on 4 vCPUs, summing to 47 s.", "PBEsol+U search for the lowest filling of the orbitals (16 atoms, 16 k-points, spin-polarised, light settings): 23 min on 4 vCPUs (Intel Xeon).", "Together these used 14 vCPU-hours."]}}